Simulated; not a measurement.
{"formula": "YCr(PO4)2", "space_group": "P-3m1", "property": "band gap", "method": {"name": "HSE06, without phonons or spin–orbit coupling", "program": "dft", "known_error": "In our tests on 44 magnetic insulators of 3d metals, HSE06 missed the measured gap, mostly an edge of absorption, by 0.7 eV on average, and was usually too wide."}, "notes": ["Whether the gap is direct is judged in the zone of the magnetic cell, which is twice as large as the crystal's primitive cell and folds its bands.", "Excitations within a partly filled d shell can absorb light far below this gap.", "The remaining notes are on the crystal's structure and ground state.", "r²SCAN+U can choose the wrong magnetic order, or give one to a crystal that really has none."], "structure": {"cell": {"a": 5.059, "c": 6.425}, "sites": [["Y", "1a", 0, 0, 0], ["Cr", "1b", 0, 0, 0.5], ["P", "2d", "1/3", "2/3", 0.2234], ["O", "2d", "1/3", "2/3", 0.9874], ["O", "6i", 0.1669, 0.8331, 0.2977]], "relaxed_in": "r²SCAN+U (U = 1 eV on Cr)", "starting_structure": "a calculated one from the Alexandria database"}, "values": {"band_gap_eV": 5.19, "gap_type": "direct", "least_direct_gap_eV": 5.19, "sizes_of_the_largest_moments_within_atomic_spheres_μB": {"Cr": 2.44}}, "ground_state": {"method": "r²SCAN+U", "program": "dft", "energy_above_hull_meV_per_atom": 101, "band_gap_eV": 3.58, "magnetic_order": "antiferromagnetic"}, "run_times": {"this_property": ["HSE06 single point with band energies (24 atoms, 30 k-points, bands at 8 k-points, spin-polarised): 1.8 min on 16 vCPUs (AMD EPYC)."]}}